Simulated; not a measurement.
{"formula": "RbKPuBr6", "space_group": "P-31c", "property": "band gap", "method": {"name": "HSE06, without phonons or spin–orbit coupling", "program": "dft", "known_error": "We have no test on such magnets, and in our tests on four magnetic dioxides of actinides HSE06 missed the measured gap by 0.3 eV on average."}, "notes": ["The least direct gap is taken within one spin.", "HSE06's band edges were sought on its k-mesh, at points where the ground state's bands lie at or near their edges, and where its own levels pointed to a narrower gap. So a place that symmetry doesn't fix is usually taken from those bands, and is only rough.", "Spin–orbit coupling, which is left out, splits a partly filled f shell, and may change this gap markedly.", "Coordinates of k are in the reciprocal axes of the conventional cell.", "The remaining notes are on the crystal's structure and ground state.", "A partly filled 5f shell has several states in r²SCAN, and a calculation can end in one that is up to 0.1 eV per atom above the lowest, with another gap and another ranking of the magnetic orders.", "r²SCAN puts the filled 5f levels of plutonium too high and the empty ones too low, so the real gap may be much wider than r²SCAN's, as it was by 1.5 to 2 eV in our tests of three dioxides.", "r²SCAN+rVV10 can choose the wrong magnetic order, or give one to a crystal that really has none."], "caution": "The crystal's structure or ground state is in some doubt; see the notes after the results.", "structure": {"cell": {"a": 8.042, "c": 12.793}, "sites": [["Rb", "2b", 0, 0, 0], ["K", "2c", "1/3", "2/3", 0.25], ["Pu", "2d", "2/3", "1/3", 0.25], ["Br", "12i", 0.0467, 0.3898, 0.627]], "relaxed_in": "r²SCAN+rVV10", "starting_structure": "a calculated one from the Alexandria database"}, "values": {"band_gap_eV": 2.19, "gap_type": "indirect, but nearly direct", "valence_top_at": "Γ", "conduction_bottom_at": "near k = (0.44, −0.22, 0.33)", "least_direct_gap_eV": 2.2, "least_direct_gap_at": "Γ", "band_gap_with_spin_orbit_eV": null}, "ground_state": {"method": "r²SCAN+rVV10", "program": "dft", "energy_above_hull_meV_per_atom": 49, "band_gap_eV": 1.02, "band_gap_with_spin_orbit_eV": 1.05, "magnetic_order": "ferromagnetic", "kind_of_order_is_decided_in_this_method": false}, "notes_on_the_results": {"notes": ["Both edges belong to the majority spin.", "HSE06 with spin–orbit coupling isn't set up here for magnets. The change that the coupling makes in r²SCAN+rVV10 would leave a gap of 2.22 eV, but what it does to this partly filled shell there needn't hold in HSE06.", "The remaining notes are on the crystal's structure and ground state.", "The ground state's moments on plutonium are the spins alone, without the orbital moments that spin–orbit coupling brings. The real moments on plutonium, and their order, may be quite different, or they may vanish.", "The magnetic order is undecided, since the lowest states are too close to rank with confidence.", "A distortion to a lower symmetry strains the crystal by up to 1.2% and shifts atoms by up to 0.04 Å, which is averaged out in the structure that is given."]}, "run_times": {"this_property": ["HSE06 single point with band energies, 2 runs (18 atoms, 12 k-points, bands at 5 k-points, spin-polarised): 15 to 25 min each on 32 vCPUs (Intel Xeon).", "PBEsol+U single point, 2 runs (18 atoms, 4 k-points, spin-polarised): 32 s to 4.3 min each on 4 vCPUs (Intel Xeon).", "PBEsol+U search for the lowest filling of the orbitals (18 atoms, 4 k-points, spin-polarised, light settings): 6.7 min on 4 vCPUs (Intel Xeon).", "Together these used 22 vCPU-hours."]}}